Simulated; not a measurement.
{"formula": "Ca(NH3)2(BH4)2", "space_group": "Pbcn", "property": "infrared spectrum", "method": {"name": "r²SCAN+rVV10, from the harmonic vibrations at Γ and the Born charges, with the response to a field in r²SCAN", "program": "dft", "known_error": "In our tests of r²SCAN on 200 measured infrared and Raman lines of 41 crystals, half of the frequencies were within 1.6% and nine in ten within 7%, soft ones worst, but no intensity was compared with a measurement."}, "notes": ["By symmetry, the optical modes are 28Ag + 29B1g + 28B2g + 29B3g, seen in Raman spectra alone; 28B1u + 27B2u + 28B3u, seen in infrared spectra alone; and 28Au, seen in neither.", "Only a few kinds of bond are examined in naming a mode's motion, so it may also stretch others.", "The lines are at their harmonic, transverse frequencies. Stability away from Γ wasn't calculated. Intensities are areas, averaged over directions and for a mole of the formula as it's written. A relative one has the largest as 100, and is null where symmetry forbids the line. Brackets give the direction of the field that is absorbed. Only the main shares of the kinetic energy are given.", "Harmonic stretches of bonds to H lie several per cent above the real ones.", "The remaining notes are on the crystal's structure and ground state.", "The gap in r²SCAN+rVV10 is typically 20 to 30% too narrow, by our tests."], "caution": "Some of these results are doubtful; see the notes after them.", "values": {"infrared_active_lines": 83, "strongest_line_cm-1": 2392, "its_intensity_km_per_mol": 551, "total_intensity_km_per_mol": 5223, "highest_polar_longitudinal_frequency_cm-1": 3542, "lines": [{"frequency_cm-1": 47, "symmetry": "B1g", "relative_intensity": null, "raman_active": true, "kinetic_energy": "Ca 45%, N 24%, B 19%"}, {"frequency_cm-1": 62, "symmetry": "Ag", "relative_intensity": null, "raman_active": true, "kinetic_energy": "Ca 61%, B 17%"}, {"frequency_cm-1": 87, "symmetry": "B3g", "relative_intensity": null, "raman_active": true, "kinetic_energy": "N 45%, B 24%, H 22%", "motion": "shifts NH₃ groups"}, {"frequency_cm-1": 92, "symmetry": "B1u (∥ c)", "relative_intensity": 0, "raman_active": false, "kinetic_energy": "N 51%, H 24%", "motion": "shifts NH₃ groups"}, {"frequency_cm-1": 105, "symmetry": "B1g", "relative_intensity": null, "raman_active": true, "kinetic_energy": "N 48%, H 36%", "motion": "shifts NH₃ groups"}, {"frequency_cm-1": 105, "symmetry": "B3g", "relative_intensity": null, "raman_active": true, "kinetic_energy": "Ca 50%, N 28%"}, {"frequency_cm-1": 108, "symmetry": "B1g", "relative_intensity": null, "raman_active": true, "kinetic_energy": "Ca 63%, N 28%"}, {"frequency_cm-1": 109, "symmetry": "Au", "relative_intensity": null, "raman_active": false, "kinetic_energy": "N 50%, H 32%", "motion": "shifts NH₃ groups"}, {"frequency_cm-1": 110, "symmetry": "B3u (∥ a)", "relative_intensity": 0, "raman_active": false, "kinetic_energy": "Ca 50%, N 36%"}, {"frequency_cm-1": 114, "symmetry": "Ag", "relative_intensity": null, "raman_active": true, "kinetic_energy": "N 57%, H 28%", "motion": "shifts NH₃ groups"}, {"frequency_cm-1": 119, "symmetry": "B1u (∥ c)", "relative_intensity": 0, "raman_active": false, "kinetic_energy": "N 37%, H 30%, B 30%"}, {"frequency_cm-1": 119, "symmetry": "B2g", "relative_intensity": null, "raman_active": true, "kinetic_energy": "H 39%, N 28%, Ca 21%"}, {"frequency_cm-1": 125, "symmetry": "B3u (∥ a)", "relative_intensity": 0, "raman_active": false, "kinetic_energy": "H 60%, N 32%"}, {"frequency_cm-1": 125, "symmetry": "B3g", "relative_intensity": null, "raman_active": true, "kinetic_energy": "Ca 34%, H 27%, N 26%"}, {"frequency_cm-1": 125, "symmetry": "B2g", "relative_intensity": null, "raman_active": true, "kinetic_energy": "N 58%, H 40%", "motion": "shifts NH₃ groups"}, {"frequency_cm-1": 125, "symmetry": "B2u (∥ b)", "relative_intensity": 4, "raman_active": false, "kinetic_energy": "Ca 40%, N 36%, H 23%"}, {"frequency_cm-1": 129, "symmetry": "Au", "relative_intensity": null, "raman_active": false, "kinetic_energy": "N 58%, H 24%", "motion": "shifts NH₃ groups"}, {"frequency_cm-1": 132, "symmetry": "Ag", "relative_intensity": null, "raman_active": true, "kinetic_energy": "N 49%, H 34%", "motion": "shifts NH₃ groups"}, {"frequency_cm-1": 134, "symmetry": "B3g", "relative_intensity": null, "raman_active": true, "kinetic_energy": "H 80%", "motion": "turns NH₃ groups"}, {"frequency_cm-1": 137, "symmetry": "B1u (∥ c)", "relative_intensity": 2, "raman_active": false, "kinetic_energy": "H 27%, B 26%, N 24%"}, {"frequency_cm-1": 137, "symmetry": "Ag", "relative_intensity": null, "raman_active": true, "kinetic_energy": "H 85%", "motion": "turns NH₃ groups"}, {"frequency_cm-1": 138, "symmetry": "Au", "relative_intensity": null, "raman_active": false, "kinetic_energy": "H 50%, Ca 42%"}, {"frequency_cm-1": 141, "symmetry": "B2u (∥ b)", "relative_intensity": 2, "raman_active": false, "kinetic_energy": "N 58%, H 34%", "motion": "shifts NH₃ groups"}, {"frequency_cm-1": 142, "symmetry": "B1g", "relative_intensity": null, "raman_active": true, "kinetic_energy": "N 38%, H 33%, B 16%"}, {"frequency_cm-1": 147, "symmetry": "B3g", "relative_intensity": null, "raman_active": true, "kinetic_energy": "B 35%, N 32%, H 30%"}, {"frequency_cm-1": 152, "symmetry": "B3u (∥ a)", "relative_intensity": 2, "raman_active": false, "kinetic_energy": "N 35%, Ca 32%, H 29%"}, {"frequency_cm-1": 155, "symmetry": "B1u (∥ c)", "relative_intensity": 2, "raman_active": false, "kinetic_energy": "H 80%", "motion": "turns NH₃ groups"}, {"frequency_cm-1": 156, "symmetry": "B2u (∥ b)", "relative_intensity": 0, "raman_active": false, "kinetic_energy": "H 89%", "motion": "turns NH₃ groups"}, {"frequency_cm-1": 157, "symmetry": "B2g", "relative_intensity": null, "raman_active": true, "kinetic_energy": "N 41%, Ca 33%"}, {"frequency_cm-1": 161, "symmetry": "B3u (∥ a)", "relative_intensity": 5, "raman_active": false, "kinetic_energy": "B 56%, H 27%, N 15%", "motion": "shifts BH₄ groups"}, {"frequency_cm-1": 161, "symmetry": "B1g", "relative_intensity": null, "raman_active": true, "kinetic_energy": "H 54%, B 19%, Ca 16%"}, {"frequency_cm-1": 162, "symmetry": "B3g", "relative_intensity": null, "raman_active": true, "kinetic_energy": "N 43%, H 24%, Ca 18%", "motion": "shifts NH₃ groups"}, {"frequency_cm-1": 172, "symmetry": "B1u (∥ c)", "relative_intensity": 0, "raman_active": false, "kinetic_energy": "Ca 49%, H 31%, N 18%"}, {"frequency_cm-1": 174, "symmetry": "B3u (∥ a)", "relative_intensity": 4, "raman_active": false, "kinetic_energy": "H 47%, N 32%"}, {"frequency_cm-1": 178, "symmetry": "Au", "relative_intensity": null, "raman_active": false, "kinetic_energy": "H 48%, Ca 31%"}, {"frequency_cm-1": 182, "symmetry": "B2g", "relative_intensity": null, "raman_active": true, "kinetic_energy": "H 59%, N 19%, B 16%"}, {"frequency_cm-1": 185, "symmetry": "B1g", "relative_intensity": null, "raman_active": true, "kinetic_energy": "H 51%, B 31%"}, {"frequency_cm-1": 187, "symmetry": "Ag", "relative_intensity": null, "raman_active": true, "kinetic_energy": "B 59%, H 24%", "motion": "shifts BH₄ groups"}, {"frequency_cm-1": 188, "symmetry": "B2u (∥ b)", "relative_intensity": 14, "raman_active": false, "kinetic_energy": "B 59%, H 26%", "motion": "shifts BH₄ groups"}, {"frequency_cm-1": 202, "symmetry": "B2g", "relative_intensity": null, "raman_active": true, "kinetic_energy": "H 40%, B 35%, Ca 21%"}, {"frequency_cm-1": 204, "symmetry": "Ag", "relative_intensity": null, "raman_active": true, "kinetic_energy": "B 45%, H 28%, N 26%", "motion": "shifts BH₄ groups"}, {"frequency_cm-1": 209, "symmetry": "Au", "relative_intensity": null, "raman_active": false, "kinetic_energy": "H 43%, B 35%, N 22%"}, {"frequency_cm-1": 215, "symmetry": "B3u (∥ a)", "relative_intensity": 7, "raman_active": false, "kinetic_energy": "B 57%, H 29%", "motion": "shifts BH₄ groups"}, {"frequency_cm-1": 215, "symmetry": "B1u (∥ c)", "relative_intensity": 29, "raman_active": false, "kinetic_energy": "B 49%, H 26%", "motion": "shifts BH₄ groups"}, {"frequency_cm-1": 219, "symmetry": "B2u (∥ b)", "relative_intensity": 5, "raman_active": false, "kinetic_energy": "B 64%, H 30%", "motion": "shifts BH₄ groups"}, {"frequency_cm-1": 220, "symmetry": "Au", "relative_intensity": null, "raman_active": false, "kinetic_energy": "B 39%, H 37%, N 15%"}, {"frequency_cm-1": 228, "symmetry": "B1g", "relative_intensity": null, "raman_active": true, "kinetic_energy": "B 54%, H 27%, N 18%", "motion": "shifts BH₄ groups"}, {"frequency_cm-1": 228, "symmetry": "B3g", "relative_intensity": null, "raman_active": true, "kinetic_energy": "B 47%, H 29%, Ca 19%", "motion": "shifts BH₄ groups"}, {"frequency_cm-1": 229, "symmetry": "B2g", "relative_intensity": null, "raman_active": true, "kinetic_energy": "H 52%, B 35%"}, {"frequency_cm-1": 255, "symmetry": "Au", "relative_intensity": null, "raman_active": false, "kinetic_energy": "H 69%, B 26%", "motion": "turns BH₄ groups"}, {"frequency_cm-1": 255, "symmetry": "B2u (∥ b)", "relative_intensity": 2, "raman_active": false, "kinetic_energy": "H 95%", "motion": "turns BH₄ groups"}, {"frequency_cm-1": 256, "symmetry": "Ag", "relative_intensity": null, "raman_active": true, "kinetic_energy": "H 95%", "motion": "turns BH₄ groups"}, {"frequency_cm-1": 258, "symmetry": "B2g", "relative_intensity": null, "raman_active": true, "kinetic_energy": "N 57%, B 22%, H 20%", "motion": "shifts NH₃ groups"}, {"frequency_cm-1": 259, "symmetry": "B3u (∥ a)", "relative_intensity": 4, "raman_active": false, "kinetic_energy": "H 91%", "motion": "turns BH₄ groups"}, {"frequency_cm-1": 260, "symmetry": "B2g", "relative_intensity": null, "raman_active": true, "kinetic_energy": "H 61%, B 28%"}, {"frequency_cm-1": 262, "symmetry": "B1g", "relative_intensity": null, "raman_active": true, "kinetic_energy": "H 89%", "motion": "turns BH₄ groups"}, {"frequency_cm-1": 267, "symmetry": "B1u (∥ c)", "relative_intensity": 2, "raman_active": false, "kinetic_energy": "B 65%, H 31%", "motion": "shifts BH₄ groups"}, {"frequency_cm-1": 268, "symmetry": "B3g", "relative_intensity": null, "raman_active": true, "kinetic_energy": "B 53%, H 42%", "motion": "shifts BH₄ groups"}, {"frequency_cm-1": 268, "symmetry": "Au", "relative_intensity": null, "raman_active": false, "kinetic_energy": "N 60%, H 23%, B 16%", "motion": "shifts NH₃ groups"}, {"frequency_cm-1": 275, "symmetry": "B2u (∥ b)", "relative_intensity": 4, "raman_active": false, "kinetic_energy": "N 74%, H 22%", "motion": "shifts NH₃ groups"}, {"frequency_cm-1": 277, "symmetry": "B1u (∥ c)", "relative_intensity": 1, "raman_active": false, "kinetic_energy": "H 91%", "motion": "turns BH₄ groups"}, {"frequency_cm-1": 278, "symmetry": "B3g", "relative_intensity": null, "raman_active": true, "kinetic_energy": "H 80%", "motion": "turns BH₄ groups"}, {"frequency_cm-1": 286, "symmetry": "Ag", "relative_intensity": null, "raman_active": true, "kinetic_energy": "N 53%, H 23%, B 21%", "motion": "shifts NH₃ groups"}, {"frequency_cm-1": 290, "symmetry": "B1g", "relative_intensity": null, "raman_active": true, "kinetic_energy": "B 52%, H 37%", "motion": "shifts BH₄ groups"}, {"frequency_cm-1": 292, "symmetry": "B3u (∥ a)", "relative_intensity": 19, "raman_active": false, "kinetic_energy": "B 51%, H 33%", "motion": "shifts BH₄ groups"}, {"frequency_cm-1": 300, "symmetry": "Ag", "relative_intensity": null, "raman_active": true, "kinetic_energy": "B 50%, H 31%", "motion": "shifts BH₄ groups"}, {"frequency_cm-1": 300, "symmetry": "B2u (∥ b)", "relative_intensity": 39, "raman_active": false, "kinetic_energy": "B 57%, H 30%", "motion": "shifts BH₄ groups"}, {"frequency_cm-1": 310, "symmetry": "B3u (∥ a)", "relative_intensity": 6, "raman_active": false, "kinetic_energy": "N 35%, Ca 32%, H 28%"}, {"frequency_cm-1": 319, "symmetry": "B1g", "relative_intensity": null, "raman_active": true, "kinetic_energy": "N 49%, Ca 37%", "motion": "shifts NH₃ groups"}, {"frequency_cm-1": 325, "symmetry": "B1u (∥ c)", "relative_intensity": 4, "raman_active": false, "kinetic_energy": "N 48%, Ca 35%, H 15%", "motion": "shifts NH₃ groups"}, {"frequency_cm-1": 331, "symmetry": "B2g", "relative_intensity": null, "raman_active": true, "kinetic_energy": "B 48%, H 36%, N 16%", "motion": "shifts BH₄ groups"}, {"frequency_cm-1": 332, "symmetry": "B3g", "relative_intensity": null, "raman_active": true, "kinetic_energy": "N 38%, Ca 37%, H 22%"}, {"frequency_cm-1": 332, "symmetry": "Au", "relative_intensity": null, "raman_active": false, "kinetic_energy": "B 61%, H 28%", "motion": "shifts BH₄ groups"}, {"frequency_cm-1": 348, "symmetry": "B2u (∥ b)", "relative_intensity": 0, "raman_active": false, "kinetic_energy": "H 91%", "motion": "turns BH₄ groups"}, {"frequency_cm-1": 350, "symmetry": "Ag", "relative_intensity": null, "raman_active": true, "kinetic_energy": "H 91%", "motion": "turns BH₄ groups"}, {"frequency_cm-1": 364, "symmetry": "Au", "relative_intensity": null, "raman_active": false, "kinetic_energy": "H 91%", "motion": "turns BH₄ groups"}, {"frequency_cm-1": 368, "symmetry": "B1u (∥ c)", "relative_intensity": 0, "raman_active": false, "kinetic_energy": "H 91%", "motion": "turns BH₄ groups"}, {"frequency_cm-1": 369, "symmetry": "B2g", "relative_intensity": null, "raman_active": true, "kinetic_energy": "H 86%", "motion": "turns BH₄ groups"}, {"frequency_cm-1": 373, "symmetry": "B1g", "relative_intensity": null, "raman_active": true, "kinetic_energy": "H 93%", "motion": "turns BH₄ groups"}, {"frequency_cm-1": 378, "symmetry": "B3g", "relative_intensity": null, "raman_active": true, "kinetic_energy": "H 83%", "motion": "turns BH₄ groups"}, {"frequency_cm-1": 381, "symmetry": "B3u (∥ a)", "relative_intensity": 4, "raman_active": false, "kinetic_energy": "H 80%", "motion": "turns BH₄ groups"}, {"frequency_cm-1": 404, "symmetry": "B2u (∥ b)", "relative_intensity": 23, "raman_active": false, "kinetic_energy": "H 83%", "motion": "turns NH₃ groups"}, {"frequency_cm-1": 405, "symmetry": "B1u (∥ c)", "relative_intensity": 2, "raman_active": false, "kinetic_energy": "H 84%", "motion": "turns NH₃ groups"}, {"frequency_cm-1": 427, "symmetry": "Ag", "relative_intensity": null, "raman_active": true, "kinetic_energy": "H 85%", "motion": "turns NH₃ groups"}, {"frequency_cm-1": 433, "symmetry": "B1g", "relative_intensity": null, "raman_active": true, "kinetic_energy": "H 88%", "motion": "turns NH₃ groups"}, {"frequency_cm-1": 434, "symmetry": "B3g", "relative_intensity": null, "raman_active": true, "kinetic_energy": "H 85%", "motion": "turns NH₃ groups"}, {"frequency_cm-1": 442, "symmetry": "B2g", "relative_intensity": null, "raman_active": true, "kinetic_energy": "H 86%", "motion": "turns NH₃ groups"}, {"frequency_cm-1": 453, "symmetry": "B3u (∥ a)", "relative_intensity": 4, "raman_active": false, "kinetic_energy": "H 89%", "motion": "turns NH₃ groups"}, {"frequency_cm-1": 469, "symmetry": "B2u (∥ b)", "relative_intensity": 5, "raman_active": false, "kinetic_energy": "H 93%", "motion": "turns BH₄ groups"}, {"frequency_cm-1": 473, "symmetry": "Au", "relative_intensity": null, "raman_active": false, "kinetic_energy": "H 94%"}, {"frequency_cm-1": 473, "symmetry": "B1u (∥ c)", "relative_intensity": 0, "raman_active": false, "kinetic_energy": "H 92%", "motion": "turns BH₄ groups"}, {"frequency_cm-1": 477, "symmetry": "B3g", "relative_intensity": null, "raman_active": true, "kinetic_energy": "H 94%", "motion": "turns BH₄ groups"}, {"frequency_cm-1": 477, "symmetry": "B1g", "relative_intensity": null, "raman_active": true, "kinetic_energy": "H 87%"}, {"frequency_cm-1": 479, "symmetry": "B3u (∥ a)", "relative_intensity": 13, "raman_active": false, "kinetic_energy": "H 91%", "motion": "turns BH₄ groups"}, {"frequency_cm-1": 480, "symmetry": "Ag", "relative_intensity": null, "raman_active": true, "kinetic_energy": "H 95%", "motion": "turns BH₄ groups"}, {"frequency_cm-1": 480, "symmetry": "Au", "relative_intensity": null, "raman_active": false, "kinetic_energy": "H 88%", "motion": "turns NH₃ groups"}, {"frequency_cm-1": 480, "symmetry": "B2u (∥ b)", "relative_intensity": 1, "raman_active": false, "kinetic_energy": "H 90%", "motion": "turns NH₃ groups"}, {"frequency_cm-1": 481, "symmetry": "B2g", "relative_intensity": null, "raman_active": true, "kinetic_energy": "H 96%", "motion": "turns BH₄ groups"}, {"frequency_cm-1": 486, "symmetry": "B1g", "relative_intensity": null, "raman_active": true, "kinetic_energy": "H 91%"}, {"frequency_cm-1": 487, "symmetry": "Ag", "relative_intensity": null, "raman_active": true, "kinetic_energy": "H 89%", "motion": "turns NH₃ groups"}, {"frequency_cm-1": 488, "symmetry": "B3u (∥ a)", "relative_intensity": 13, "raman_active": false, "kinetic_energy": "H 89%", "motion": "turns NH₃ groups"}, {"frequency_cm-1": 492, "symmetry": "B2g", "relative_intensity": null, "raman_active": true, "kinetic_energy": "H 88%", "motion": "turns NH₃ groups"}, {"frequency_cm-1": 499, "symmetry": "B1u (∥ c)", "relative_intensity": 16, "raman_active": false, "kinetic_energy": "H 83%", "motion": "turns NH₃ groups"}, {"frequency_cm-1": 506, "symmetry": "Au", "relative_intensity": null, "raman_active": false, "kinetic_energy": "H 89%", "motion": "turns NH₃ groups"}, {"frequency_cm-1": 507, "symmetry": "B3g", "relative_intensity": null, "raman_active": true, "kinetic_energy": "H 85%", "motion": "turns NH₃ groups"}, {"frequency_cm-1": 1071, "symmetry": "B1u (∥ c)", "relative_intensity": 3, "raman_active": false, "kinetic_energy": "H 84%, B 16%", "motion": "bends BH₄ groups"}, {"frequency_cm-1": 1072, "symmetry": "B3g", "relative_intensity": null, "raman_active": true, "kinetic_energy": "H 84%, B 16%", "motion": "bends BH₄ groups"}, {"frequency_cm-1": 1073, "symmetry": "B2u (∥ b)", "relative_intensity": 6, "raman_active": false, "kinetic_energy": "H 84%, B 16%", "motion": "bends BH₄ groups"}, {"frequency_cm-1": 1073, "symmetry": "B3u (∥ a)", "relative_intensity": 6, "raman_active": false, "kinetic_energy": "H 84%, B 16%", "motion": "bends BH₄ groups"}, {"frequency_cm-1": 1074, "symmetry": "Au", "relative_intensity": null, "raman_active": false, "kinetic_energy": "H 84%, B 16%", "motion": "bends BH₄ groups"}, {"frequency_cm-1": 1074, "symmetry": "Ag", "relative_intensity": null, "raman_active": true, "kinetic_energy": "H 84%, B 16%", "motion": "bends BH₄ groups"}, {"frequency_cm-1": 1074, "symmetry": "B1g", "relative_intensity": null, "raman_active": true, "kinetic_energy": "H 84%, B 15%", "motion": "bends BH₄ groups"}, {"frequency_cm-1": 1075, "symmetry": "B2g", "relative_intensity": null, "raman_active": true, "kinetic_energy": "H 85%, B 15%", "motion": "bends BH₄ groups"}, {"frequency_cm-1": 1114, "symmetry": "B2u (∥ b)", "relative_intensity": 10, "raman_active": false, "kinetic_energy": "H 85%, B 15%", "motion": "bends BH₄ groups"}, {"frequency_cm-1": 1114, "symmetry": "Ag", "relative_intensity": null, "raman_active": true, "kinetic_energy": "H 85%, B 15%", "motion": "bends BH₄ groups"}, {"frequency_cm-1": 1116, "symmetry": "B1u (∥ c)", "relative_intensity": 14, "raman_active": false, "kinetic_energy": "H 84%, B 16%", "motion": "bends BH₄ groups"}, {"frequency_cm-1": 1120, "symmetry": "B3u (∥ a)", "relative_intensity": 0, "raman_active": false, "kinetic_energy": "H 85%, B 15%", "motion": "bends BH₄ groups"}, {"frequency_cm-1": 1120, "symmetry": "B1g", "relative_intensity": null, "raman_active": true, "kinetic_energy": "H 85%, B 15%", "motion": "bends BH₄ groups"}, {"frequency_cm-1": 1120, "symmetry": "B2g", "relative_intensity": null, "raman_active": true, "kinetic_energy": "H 85%", "motion": "bends BH₄ groups"}, {"frequency_cm-1": 1120, "symmetry": "Au", "relative_intensity": null, "raman_active": false, "kinetic_energy": "H 85%", "motion": "bends BH₄ groups"}, {"frequency_cm-1": 1120, "symmetry": "B3g", "relative_intensity": null, "raman_active": true, "kinetic_energy": "H 85%", "motion": "bends BH₄ groups"}, {"frequency_cm-1": 1184, "symmetry": "B1g", "relative_intensity": null, "raman_active": true, "kinetic_energy": "H 86%", "motion": "bends BH₄ groups"}, {"frequency_cm-1": 1184, "symmetry": "B1u (∥ c)", "relative_intensity": 8, "raman_active": false, "kinetic_energy": "H 86%", "motion": "bends BH₄ groups"}, {"frequency_cm-1": 1184, "symmetry": "B3u (∥ a)", "relative_intensity": 7, "raman_active": false, "kinetic_energy": "H 86%", "motion": "bends BH₄ groups"}, {"frequency_cm-1": 1185, "symmetry": "B2u (∥ b)", "relative_intensity": 12, "raman_active": false, "kinetic_energy": "H 87%", "motion": "bends BH₄ groups"}, {"frequency_cm-1": 1186, "symmetry": "B2g", "relative_intensity": null, "raman_active": true, "kinetic_energy": "H 88%", "motion": "bends BH₄ groups"}, {"frequency_cm-1": 1186, "symmetry": "Ag", "relative_intensity": null, "raman_active": true, "kinetic_energy": "H 87%", "motion": "bends BH₄ groups"}, {"frequency_cm-1": 1187, "symmetry": "B3g", "relative_intensity": null, "raman_active": true, "kinetic_energy": "H 87%", "motion": "bends BH₄ groups"}, {"frequency_cm-1": 1189, "symmetry": "Au", "relative_intensity": null, "raman_active": false, "kinetic_energy": "H 88%", "motion": "bends BH₄ groups"}, {"frequency_cm-1": 1203, "symmetry": "Au", "relative_intensity": null, "raman_active": false, "kinetic_energy": "H 85%", "motion": "bends NH₃ groups"}, {"frequency_cm-1": 1205, "symmetry": "B3u (∥ a)", "relative_intensity": 38, "raman_active": false, "kinetic_energy": "H 85%", "motion": "bends NH₃ groups"}, {"frequency_cm-1": 1209, "symmetry": "Ag", "relative_intensity": null, "raman_active": true, "kinetic_energy": "H 85%", "motion": "bends NH₃ groups"}, {"frequency_cm-1": 1212, "symmetry": "B3g", "relative_intensity": null, "raman_active": true, "kinetic_energy": "H 85%", "motion": "bends NH₃ groups"}, {"frequency_cm-1": 1233, "symmetry": "B1g", "relative_intensity": null, "raman_active": true, "kinetic_energy": "H 88%", "motion": "bends NH₃ groups"}, {"frequency_cm-1": 1235, "symmetry": "B1u (∥ c)", "relative_intensity": 62, "raman_active": false, "kinetic_energy": "H 86%", "motion": "bends NH₃ groups"}, {"frequency_cm-1": 1238, "symmetry": "B2g", "relative_intensity": null, "raman_active": true, "kinetic_energy": "H 88%", "motion": "bends NH₃ groups"}, {"frequency_cm-1": 1251, "symmetry": "B2u (∥ b)", "relative_intensity": 1, "raman_active": false, "kinetic_energy": "H 87%", "motion": "bends NH₃ groups"}, {"frequency_cm-1": 1259, "symmetry": "B1u (∥ c)", "relative_intensity": 0, "raman_active": false, "kinetic_energy": "H 98%", "motion": "bends BH₄ groups"}, {"frequency_cm-1": 1260, "symmetry": "B3g", "relative_intensity": null, "raman_active": true, "kinetic_energy": "H 98%", "motion": "bends BH₄ groups"}, {"frequency_cm-1": 1260, "symmetry": "Ag", "relative_intensity": null, "raman_active": true, "kinetic_energy": "H 98%", "motion": "bends BH₄ groups"}, {"frequency_cm-1": 1262, "symmetry": "B3u (∥ a)", "relative_intensity": 12, "raman_active": false, "kinetic_energy": "H 98%", "motion": "bends BH₄ groups"}, {"frequency_cm-1": 1263, "symmetry": "B2u (∥ b)", "relative_intensity": 5, "raman_active": false, "kinetic_energy": "H 96%", "motion": "bends BH₄ groups"}, {"frequency_cm-1": 1263, "symmetry": "B1g", "relative_intensity": null, "raman_active": true, "kinetic_energy": "H 96%", "motion": "bends BH₄ groups"}, {"frequency_cm-1": 1265, "symmetry": "B2g", "relative_intensity": null, "raman_active": true, "kinetic_energy": "H 96%", "motion": "bends BH₄ groups"}, {"frequency_cm-1": 1266, "symmetry": "Au", "relative_intensity": null, "raman_active": false, "kinetic_energy": "H 97%", "motion": "bends BH₄ groups"}, {"frequency_cm-1": 1299, "symmetry": "B3u (∥ a)", "relative_intensity": 0, "raman_active": false, "kinetic_energy": "H 100%", "motion": "bends BH₄ groups"}, {"frequency_cm-1": 1299, "symmetry": "B1g", "relative_intensity": null, "raman_active": true, "kinetic_energy": "H 100%", "motion": "bends BH₄ groups"}, {"frequency_cm-1": 1301, "symmetry": "Au", "relative_intensity": null, "raman_active": false, "kinetic_energy": "H 100%", "motion": "bends BH₄ groups"}, {"frequency_cm-1": 1302, "symmetry": "B1u (∥ c)", "relative_intensity": 0, "raman_active": false, "kinetic_energy": "H 100%", "motion": "bends BH₄ groups"}, {"frequency_cm-1": 1302, "symmetry": "B3g", "relative_intensity": null, "raman_active": true, "kinetic_energy": "H 100%", "motion": "bends BH₄ groups"}, {"frequency_cm-1": 1302, "symmetry": "B2g", "relative_intensity": null, "raman_active": true, "kinetic_energy": "H 100%", "motion": "bends BH₄ groups"}, {"frequency_cm-1": 1303, "symmetry": "B2u (∥ b)", "relative_intensity": 2, "raman_active": false, "kinetic_energy": "H 100%", "motion": "bends BH₄ groups"}, {"frequency_cm-1": 1303, "symmetry": "Ag", "relative_intensity": null, "raman_active": true, "kinetic_energy": "H 100%", "motion": "bends BH₄ groups"}, {"frequency_cm-1": 1629, "symmetry": "B1g", "relative_intensity": null, "raman_active": true, "kinetic_energy": "H 95%", "motion": "bends NH₃ groups"}, {"frequency_cm-1": 1630, "symmetry": "B2g", "relative_intensity": null, "raman_active": true, "kinetic_energy": "H 95%", "motion": "bends NH₃ groups"}, {"frequency_cm-1": 1634, "symmetry": "B3u (∥ a)", "relative_intensity": 6, "raman_active": false, "kinetic_energy": "H 95%", "motion": "bends NH₃ groups"}, {"frequency_cm-1": 1639, "symmetry": "Au", "relative_intensity": null, "raman_active": false, "kinetic_energy": "H 95%", "motion": "bends NH₃ groups"}, {"frequency_cm-1": 1639, "symmetry": "B1u (∥ c)", "relative_intensity": 4, "raman_active": false, "kinetic_energy": "H 95%", "motion": "bends NH₃ groups"}, {"frequency_cm-1": 1640, "symmetry": "B2u (∥ b)", "relative_intensity": 6, "raman_active": false, "kinetic_energy": "H 95%", "motion": "bends NH₃ groups"}, {"frequency_cm-1": 1645, "symmetry": "Ag", "relative_intensity": null, "raman_active": true, "kinetic_energy": "H 95%", "motion": "bends NH₃ groups"}, {"frequency_cm-1": 1646, "symmetry": "B3g", "relative_intensity": null, "raman_active": true, "kinetic_energy": "H 95%", "motion": "bends NH₃ groups"}, {"frequency_cm-1": 1649, "symmetry": "B3u (∥ a)", "relative_intensity": 0, "raman_active": false, "kinetic_energy": "H 95%", "motion": "bends NH₃ groups"}, {"frequency_cm-1": 1651, "symmetry": "B2g", "relative_intensity": null, "raman_active": true, "kinetic_energy": "H 95%", "motion": "bends NH₃ groups"}, {"frequency_cm-1": 1652, "symmetry": "Au", "relative_intensity": null, "raman_active": false, "kinetic_energy": "H 95%", "motion": "bends NH₃ groups"}, {"frequency_cm-1": 1653, "symmetry": "B1g", "relative_intensity": null, "raman_active": true, "kinetic_energy": "H 95%", "motion": "bends NH₃ groups"}, {"frequency_cm-1": 1670, "symmetry": "B3g", "relative_intensity": null, "raman_active": true, "kinetic_energy": "H 95%", "motion": "bends NH₃ groups"}, {"frequency_cm-1": 1671, "symmetry": "B1u (∥ c)", "relative_intensity": 12, "raman_active": false, "kinetic_energy": "H 95%", "motion": "bends NH₃ groups"}, {"frequency_cm-1": 1672, "symmetry": "Ag", "relative_intensity": null, "raman_active": true, "kinetic_energy": "H 95%", "motion": "bends NH₃ groups"}, {"frequency_cm-1": 1674, "symmetry": "B2u (∥ b)", "relative_intensity": 6, "raman_active": false, "kinetic_energy": "H 95%", "motion": "bends NH₃ groups"}, {"frequency_cm-1": 2358, "symmetry": "B1u (∥ c)", "relative_intensity": 0, "raman_active": false, "kinetic_energy": "H 99%", "motion": "stretches B–H"}, {"frequency_cm-1": 2358, "symmetry": "B3g", "relative_intensity": null, "raman_active": true, "kinetic_energy": "H 98%", "motion": "stretches B–H"}, {"frequency_cm-1": 2358, "symmetry": "Ag", "relative_intensity": null, "raman_active": true, "kinetic_energy": "H 99%", "motion": "stretches B–H symmetrically"}, {"frequency_cm-1": 2359, "symmetry": "B2u (∥ b)", "relative_intensity": 20, "raman_active": false, "kinetic_energy": "H 99%", "motion": "stretches B–H symmetrically"}, {"frequency_cm-1": 2362, "symmetry": "B3u (∥ a)", "relative_intensity": 4, "raman_active": false, "kinetic_energy": "H 100%", "motion": "stretches B–H symmetrically"}, {"frequency_cm-1": 2363, "symmetry": "B1g", "relative_intensity": null, "raman_active": true, "kinetic_energy": "H 100%", "motion": "stretches B–H symmetrically"}, {"frequency_cm-1": 2364, "symmetry": "Au", "relative_intensity": null, "raman_active": false, "kinetic_energy": "H 100%", "motion": "stretches B–H symmetrically"}, {"frequency_cm-1": 2364, "symmetry": "B2g", "relative_intensity": null, "raman_active": true, "kinetic_energy": "H 100%", "motion": "stretches B–H symmetrically"}, {"frequency_cm-1": 2385, "symmetry": "B1u (∥ c)", "relative_intensity": 0, "raman_active": false, "kinetic_energy": "H 91%", "motion": "stretches B–H antisymmetrically"}, {"frequency_cm-1": 2387, "symmetry": "B3g", "relative_intensity": null, "raman_active": true, "kinetic_energy": "H 92%", "motion": "stretches B–H antisymmetrically"}, {"frequency_cm-1": 2392, "symmetry": "B2u (∥ b)", "relative_intensity": 100, "raman_active": false, "kinetic_energy": "H 91%", "motion": "stretches B–H antisymmetrically"}, {"frequency_cm-1": 2393, "symmetry": "Ag", "relative_intensity": null, "raman_active": true, "kinetic_energy": "H 91%", "motion": "stretches B–H antisymmetrically"}, {"frequency_cm-1": 2397, "symmetry": "Au", "relative_intensity": null, "raman_active": false, "kinetic_energy": "H 91%", "motion": "stretches B–H antisymmetrically"}, {"frequency_cm-1": 2399, "symmetry": "B3u (∥ a)", "relative_intensity": 60, "raman_active": false, "kinetic_energy": "H 91%", "motion": "stretches B–H antisymmetrically"}, {"frequency_cm-1": 2401, "symmetry": "B1g", "relative_intensity": null, "raman_active": true, "kinetic_energy": "H 91%", "motion": "stretches B–H antisymmetrically"}, {"frequency_cm-1": 2402, "symmetry": "B2g", "relative_intensity": null, "raman_active": true, "kinetic_energy": "H 91%", "motion": "stretches B–H antisymmetrically"}, {"frequency_cm-1": 2402, "symmetry": "B2u (∥ b)", "relative_intensity": 10, "raman_active": false, "kinetic_energy": "H 91%", "motion": "stretches B–H antisymmetrically"}, {"frequency_cm-1": 2403, "symmetry": "B1u (∥ c)", "relative_intensity": 77, "raman_active": false, "kinetic_energy": "H 91%", "motion": "stretches B–H antisymmetrically"}, {"frequency_cm-1": 2403, "symmetry": "Ag", "relative_intensity": null, "raman_active": true, "kinetic_energy": "H 91%", "motion": "stretches B–H antisymmetrically"}, {"frequency_cm-1": 2405, "symmetry": "B3u (∥ a)", "relative_intensity": 11, "raman_active": false, "kinetic_energy": "H 91%", "motion": "stretches B–H antisymmetrically"}, {"frequency_cm-1": 2407, "symmetry": "B1g", "relative_intensity": null, "raman_active": true, "kinetic_energy": "H 91%", "motion": "stretches B–H antisymmetrically"}, {"frequency_cm-1": 2412, "symmetry": "B2g", "relative_intensity": null, "raman_active": true, "kinetic_energy": "H 91%", "motion": "stretches B–H antisymmetrically"}, {"frequency_cm-1": 2415, "symmetry": "Au", "relative_intensity": null, "raman_active": false, "kinetic_energy": "H 91%", "motion": "stretches B–H antisymmetrically"}, {"frequency_cm-1": 2416, "symmetry": "B3g", "relative_intensity": null, "raman_active": true, "kinetic_energy": "H 91%", "motion": "stretches B–H antisymmetrically"}, {"frequency_cm-1": 2457, "symmetry": "B2u (∥ b)", "relative_intensity": 21, "raman_active": false, "kinetic_energy": "H 91%", "motion": "stretches B–H antisymmetrically"}, {"frequency_cm-1": 2457, "symmetry": "B1u (∥ c)", "relative_intensity": 22, "raman_active": false, "kinetic_energy": "H 91%", "motion": "stretches B–H antisymmetrically"}, {"frequency_cm-1": 2459, "symmetry": "B3u (∥ a)", "relative_intensity": 43, "raman_active": false, "kinetic_energy": "H 91%", "motion": "stretches B–H antisymmetrically"}, {"frequency_cm-1": 2460, "symmetry": "Ag", "relative_intensity": null, "raman_active": true, "kinetic_energy": "H 91%", "motion": "stretches B–H antisymmetrically"}, {"frequency_cm-1": 2461, "symmetry": "Au", "relative_intensity": null, "raman_active": false, "kinetic_energy": "H 91%", "motion": "stretches B–H antisymmetrically"}, {"frequency_cm-1": 2462, "symmetry": "B1g", "relative_intensity": null, "raman_active": true, "kinetic_energy": "H 90%", "motion": "stretches B–H antisymmetrically"}, {"frequency_cm-1": 2463, "symmetry": "B2g", "relative_intensity": null, "raman_active": true, "kinetic_energy": "H 91%", "motion": "stretches B–H antisymmetrically"}, {"frequency_cm-1": 2464, "symmetry": "B3g", "relative_intensity": null, "raman_active": true, "kinetic_energy": "H 90%", "motion": "stretches B–H antisymmetrically"}, {"frequency_cm-1": 3419, "symmetry": "Ag", "relative_intensity": null, "raman_active": true, "kinetic_energy": "H 97%", "motion": "stretches N–H symmetrically"}, {"frequency_cm-1": 3420, "symmetry": "B2u (∥ b)", "relative_intensity": 8, "raman_active": false, "kinetic_energy": "H 97%", "motion": "stretches N–H symmetrically"}, {"frequency_cm-1": 3420, "symmetry": "B1u (∥ c)", "relative_intensity": 4, "raman_active": false, "kinetic_energy": "H 97%", "motion": "stretches N–H symmetrically"}, {"frequency_cm-1": 3420, "symmetry": "B3u (∥ a)", "relative_intensity": 23, "raman_active": false, "kinetic_energy": "H 97%", "motion": "stretches N–H symmetrically"}, {"frequency_cm-1": 3420, "symmetry": "B3g", "relative_intensity": null, "raman_active": true, "kinetic_energy": "H 97%", "motion": "stretches N–H symmetrically"}, {"frequency_cm-1": 3420, "symmetry": "Au", "relative_intensity": null, "raman_active": false, "kinetic_energy": "H 97%", "motion": "stretches N–H symmetrically"}, {"frequency_cm-1": 3420, "symmetry": "B1g", "relative_intensity": null, "raman_active": true, "kinetic_energy": "H 97%", "motion": "stretches N–H symmetrically"}, {"frequency_cm-1": 3421, "symmetry": "B2g", "relative_intensity": null, "raman_active": true, "kinetic_energy": "H 97%", "motion": "stretches N–H symmetrically"}, {"frequency_cm-1": 3512, "symmetry": "B1g", "relative_intensity": null, "raman_active": true, "kinetic_energy": "H 92%", "motion": "stretches N–H antisymmetrically"}, {"frequency_cm-1": 3512, "symmetry": "B2g", "relative_intensity": null, "raman_active": true, "kinetic_energy": "H 92%", "motion": "stretches N–H antisymmetrically"}, {"frequency_cm-1": 3513, "symmetry": "B3g", "relative_intensity": null, "raman_active": true, "kinetic_energy": "H 92%", "motion": "stretches N–H antisymmetrically"}, {"frequency_cm-1": 3514, "symmetry": "Ag", "relative_intensity": null, "raman_active": true, "kinetic_energy": "H 92%", "motion": "stretches N–H antisymmetrically"}, {"frequency_cm-1": 3514, "symmetry": "B3u (∥ a)", "relative_intensity": 25, "raman_active": false, "kinetic_energy": "H 92%", "motion": "stretches N–H antisymmetrically"}, {"frequency_cm-1": 3515, "symmetry": "Au", "relative_intensity": null, "raman_active": false, "kinetic_energy": "H 92%", "motion": "stretches N–H antisymmetrically"}, {"frequency_cm-1": 3517, "symmetry": "B1u (∥ c)", "relative_intensity": 32, "raman_active": false, "kinetic_energy": "H 92%", "motion": "stretches N–H antisymmetrically"}, {"frequency_cm-1": 3519, "symmetry": "B2u (∥ b)", "relative_intensity": 0, "raman_active": false, "kinetic_energy": "H 92%", "motion": "stretches N–H antisymmetrically"}, {"frequency_cm-1": 3539, "symmetry": "B1u (∥ c)", "relative_intensity": 2, "raman_active": false, "kinetic_energy": "H 92%", "motion": "stretches N–H antisymmetrically"}, {"frequency_cm-1": 3539, "symmetry": "B2u (∥ b)", "relative_intensity": 25, "raman_active": false, "kinetic_energy": "H 92%", "motion": "stretches N–H antisymmetrically"}, {"frequency_cm-1": 3540, "symmetry": "B3g", "relative_intensity": null, "raman_active": true, "kinetic_energy": "H 92%", "motion": "stretches N–H antisymmetrically"}, {"frequency_cm-1": 3540, "symmetry": "Ag", "relative_intensity": null, "raman_active": true, "kinetic_energy": "H 92%", "motion": "stretches N–H antisymmetrically"}, {"frequency_cm-1": 3542, "symmetry": "B3u (∥ a)", "relative_intensity": 0, "raman_active": false, "kinetic_energy": "H 92%", "motion": "stretches N–H antisymmetrically"}, {"frequency_cm-1": 3542, "symmetry": "B2g", "relative_intensity": null, "raman_active": true, "kinetic_energy": "H 92%", "motion": "stretches N–H antisymmetrically"}, {"frequency_cm-1": 3542, "symmetry": "B1g", "relative_intensity": null, "raman_active": true, "kinetic_energy": "H 92%", "motion": "stretches N–H antisymmetrically"}, {"frequency_cm-1": 3542, "symmetry": "Au", "relative_intensity": null, "raman_active": false, "kinetic_energy": "H 92%", "motion": "stretches N–H antisymmetrically"}]}, "structure": {"cell": {"a": 6.371, "b": 8.074, "c": 12.039}, "sites": [["Ca", "4c", 0, 0.2483, 0.25], ["B", "8d", 0.2309, 0.4714, 0.6583], ["N", "8d", 0.2571, 0.2553, 0.9133], ["H", "8d", 0.0953, 0.4534, 0.1083], ["H", "8d", 0.1136, 0.2933, 0.886], ["H", "8d", 0.1022, 0.0193, 0.1085], ["H", "8d", 0.177, 0.3263, 0.6658], ["H", "8d", 0.2335, 0.1434, 0.9498], ["H", "8d", 0.2054, 0.1674, 0.4771], ["H", "8d", 0.2425, 0.0254, 0.7523]], "relaxed_in": "r²SCAN+rVV10", "starting_structure": "a calculated one from the Materials Project"}, "ground_state": {"method": "r²SCAN+rVV10", "program": "dft", "energy_above_hull_meV_per_atom": 0, "magnetic_order": "none"}, "notes_on_the_results": {"notes": ["The Born charges, as means over directions and each element's atoms, are 2.23 for Ca, 0.12 for B, −0.82 for N and −0.06 for H. A line's dipole needn't follow from the mean Born charges, since their principal values run from −0.59 to 0.43 for H.", "The lowest vibration at Γ, at 47 cm⁻¹, is too near zero to tell whether the crystal would distort."]}, "run_times": {"this_property": ["r²SCAN+rVV10 finite-difference Γ-point phonons with their ground state (76 atoms, 18 k-points): 8.1 min on 16 vCPUs (Intel Xeon).", "r²SCAN DFPT permittivity and Born charges with their ground state (76 atoms, 18 k-points, further k-points of its own for the field's response): 19 s on 16 vCPUs (AMD EPYC).", "Together these used 2.2 vCPU-hours."]}}